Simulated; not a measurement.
{"formula": "Ba2RhPtN", "space_group": "P4/mmm", "property": "orbital make-up of the electronic states", "method": {"name": "r²SCAN+rVV10, with Löwdin's projections of the states", "program": "our DFT code", "known_error": "In our tests on 61 crystals, our DFT code and VASP agreed within 0.05 eV on a centre and 1 point on a share nine times in ten, but another choice of orbitals often changes a share by 10 to 60% of itself, and typically moves a centre by 0.1 eV, or by 0.3 for an early metal's d and 0.7 for a metal's p."}, "notes": ["Our DFT code projects the states on free atoms' orbitals, made orthogonal by Löwdin's method, and our own script averages over energy, so counts and shares are approximate.", "A shell's centre is the mean energy of the middle 80% of its filled states, over all its element's atoms, and its marks are the means around their 10% and 90% points. Its count includes its share of the bonds, so a formally empty shell has one too.", "What a shell has below the lowest energy that is counted, as in the 2s bands of N, O and F, is left out, so its count can be short.", "Energies are from the Fermi level, and states are counted down to −12 eV, or −17 for Ba 5p. A shell may have gaps between its marks, so its centre is a mean and needn't be a level. Weight in a distant band can pull a mark far out, and the centre too.", "Densities of states are of both spins, and are converged to about 5%, except beside narrow peaks and in dips. Those at the Fermi level are averaged over about 0.1 eV, so beside a steep edge they take in its tail.", "The rest of the states lies in shells that aren't named, such as most elements' outer s, or in no orbital, as between the atoms. Most metals' empty p shells aren't projected on, so their neighbours' counts and shares take in part of that weight.", "The empty d shell of Ba is projected on for the shares, and not for the counts.", "The d shell of Ba is wide enough to take in part of the neighbours' states, so its weight at the Fermi level can be too high.", "These states are calculated without spin–orbit coupling, which would split Ba 5p and Pt 5d."], "caution": "The crystal's structure or ground state is in some doubt; see the notes after the results.", "values": {"filled_shells": {"Ba 5p": {"electrons_per_atom": 6.0, "centre_eV": -12.98, "lower_mark_eV": -13.6, "upper_mark_eV": -12.2}, "Rh 4d": {"electrons_per_atom": 8.0, "centre_eV": -2.43, "lower_mark_eV": -5.2, "upper_mark_eV": -1.0}, "Pt 5d": {"electrons_per_atom": 9.5, "centre_eV": -1.59, "lower_mark_eV": -2.2, "upper_mark_eV": -1.0}, "N 2p": {"electrons_per_atom": 4.1, "centre_eV": -3.92, "lower_mark_eV": -6.3, "upper_mark_eV": -1.2}}, "states_at_the_fermi_level_per_eV_per_atom": 0.069, "mean_states_per_eV_per_atom_in_ranges_from_the_fermi_level": {"−1.5 to 0 eV": 1.01, "−0.3 to 0 eV": 0.14, "0 to 0.3 eV": 0.23, "0 to 1.5 eV": 0.29}, "shares_at_the_fermi_level_percent": {"Rh 4d": 31, "Ba 5d": 30, "N 2p": 19, "Pt 5d": 11, "the rest": 9}, "states_at_the_fermi_level_per_eV_per_atom_of_its_element": {"Ba 5d": 0.051, "Rh 4d": 0.11, "Pt 5d": 0.038, "N 2p": 0.064}}, "structure": {"cell": {"a": 5.644, "c": 3.742}, "sites": [["Ba", "2e", 0, 0.5, 0.5], ["Rh", "1a", 0, 0, 0], ["Pt", "1c", 0.5, 0.5, 0], ["N", "1b", 0, 0, 0.5]], "relaxed_in": "r²SCAN+rVV10", "starting_structure": "a calculated one from the Alexandria database"}, "ground_state": {"method": "r²SCAN+rVV10", "program": "our DFT code", "energy_above_hull_meV_per_atom": 68, "magnetic_order": "antiferromagnetic"}, "notes_on_the_results": {"notes": ["Within 1.5 eV of the Fermi level the density of states, per eV and atom and averaged over about 0.1 eV, is highest (2.93) at −1.40 eV. It stays above half of that from −2.28 to −1.18 eV, which reaches beyond those 1.5 eV. Within 1.5 eV of the Fermi level it is lowest (0.021) at −0.05 eV.", "The remaining notes are on the crystal's structure and ground state.", "Only some starts reach its moments, and DFT often gives such a metal moments that the real one lacks, so this one's may not be real.", "The ground state's bands, in r²SCAN+rVV10, touch or overlap only slightly, and that functional can close a real gap.", "Spin–orbit coupling takes the ground state's density of states at the Fermi level from 0.07 to 0.12 per eV per atom."]}, "run_times": {"this_property": ["Our DFT code, r²SCAN+rVV10 single point with density of states, 2 runs (10 atoms, 252 k-points, 1,452-point k-mesh for the density of states, spin-polarised): 46 to 49 s each on 16 vCPUs.", "Of these, the runs added for the analysis of the shells (methods run: r²SCAN+rVV10) used 12 vCPU-minutes.", "Of these, the runs added for the analysis of the Fermi level (methods run: r²SCAN+rVV10) used 13 vCPU-minutes.", "A calculation may also rest on runs that weren't added for it."]}}